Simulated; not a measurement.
{"formula": "K2Li2USe4", "space_group": "C2/m", "property": "a calculation that gave no result", "of": {"calculation": "harmonic phonons", "settings": {"functional": "r2SCAN"}}, "method": {"name": "harmonic phonons, for the crystal as relaxed in r²SCAN+rVV10", "program": "dft"}, "notes": ["The remaining notes are on the crystal's structure and ground state.", "A partly filled 5f shell has several states in r²SCAN, and a calculation can end in one that is up to 0.1 eV per atom above the lowest, with another gap and another ranking of the magnetic orders.", "The ground state's moments on uranium are the spins alone, without the orbital moments that spin–orbit coupling brings. The real moments on uranium, and their order, may be quite different, or they may vanish.", "r²SCAN puts the filled 5f levels of uranium too high and the empty ones too low, so the real gap may be much wider than r²SCAN's.", "With spin–orbit coupling a gap in r²SCAN+rVV10 is usually too narrow, so it needn't be nearer the real one than the gap without.", "r²SCAN+rVV10 can choose the wrong magnetic order, or give one to a crystal that really has none."], "caution": "The crystal's structure or ground state is in some doubt; see the notes after the results.", "structure": {"cell": {"a": 15.255, "b": 4.236, "c": 7.697, "beta": 110.51}, "sites": [["K", "4i", 0.1367, 0, 0.5624], ["Li", "4i", 0.3173, 0, 0.0106], ["U", "2a", 0, 0, 0], ["Se", "4i", 0.1969, 0, 0.1774], ["Se", "4i", 0.4838, 0, 0.2384]], "relaxed_in": "r²SCAN+rVV10", "starting_structure": "a calculated one from the Alexandria database"}, "ground_state": {"method": "r²SCAN+rVV10", "program": "dft", "energy_above_hull_meV_per_atom": 0, "magnetic_order": "ferromagnetic", "kind_of_order_is_decided_in_this_method": false}, "notes_on_the_results": {"notes": ["It was stopped before it finished.", "The remaining notes are on the crystal's structure and ground state.", "The magnetic order is undecided, since the states that were compared may fill their orbitals differently.", "The gap depends on the magnetic order: on the k-points of the final runs in r²SCAN+rVV10, an order with opposed spins at +3.9 meV per U has a gap about 0.4 eV wider than the given order's."]}, "run_times": {"this_calculation": ["r²SCAN+rVV10 single point, 23 runs (9 atoms, 288 k-points, spin-polarised): 11 to 39 min each on 16 vCPUs, summing to 8.2 h.", "r²SCAN+rVV10 single point, 60 runs (18 atoms, 144 k-points, spin-polarised): 15 to 58 min each on 32 vCPUs, summing to 33 h.", "r²SCAN+rVV10 single point, with its SCF unconverged, 126 runs (18 atoms, 144 k-points, spin-polarised): 14 to 80 min each on 16 vCPUs, summing to 76 h.", "PBEsol+U single point, 4 runs (9 atoms, spin-polarised): from 17 s (30 k-points, light settings) to 62 s (48 k-points) on 4 vCPUs (Intel Xeon), summing to 2.1 min.", "PBEsol+U search for the lowest filling of the orbitals, 2 runs (9 atoms, 12 k-points, spin-polarised, light settings): 7 s to 1.7 min each on 4 vCPUs (Intel Xeon).", "PBEsol+U relaxation (9 atoms, 48 k-points, spin-polarised, 6 steps): 3.8 min on 4 vCPUs (Intel Xeon).", "PBEsol+U relaxation, 2 runs (9 atoms, spin-polarised): 69 s (48 k-points, 4 steps) and 2.0 min (192 k-points, 2 steps) on 16 vCPUs (Intel Xeon).", "PBEsol+U single point with band energies, 3 runs (9 atoms, 192 k-points, spin-polarised): from 20 s (bands at 170 k-points) to 33 s (bands at 30 k-points) on 16 vCPUs, summing to 83 s.", "PBEsol+U DFPT permittivity and Born charges with their ground state (9 atoms, 60 k-points, 160-point k-mesh for the field's response in a reduced basis, 768-point k-mesh for the sum of the electric susceptibility, spin-polarised): 2.9 min on 16 vCPUs (AMD EPYC).", "Together these used 2413 vCPU-hours."]}}